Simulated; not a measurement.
{"formula": "YbRuRhGe2", "space_group": "I-4m2", "property": "magnetic ground state among collinear orders", "method": {"name": "r²SCAN", "program": "dft", "known_error": "On compounds of Ce, Yb and the actinides in our tests, it told rightly whether a magnet has a net moment or is an antiferromagnet in 29 of 41, and gave moments to 30 of 43 that have no magnetic order. Its competing phases and elements may have used any of our builds. Put on one zero, their energies agreed within 0.13 meV per atom in nine of ten, but about one magnetic run in fifty ended in another state."}, "notes": ["The moments are spins alone, and a site's is that within a sphere whose radius is about 0.4 of its atom's shortest bond.", "The values with spin–orbit coupling rest on a further run, with no atom moved and the spins started along c. All the others leave it out.", "r²SCAN binds trivalent Yb too weakly, by about 0.6 eV for each Yb atom beyond its usual error, and divalent YbCl₂ by 0.4, in our tests against measurement. It also puts Yb's filled 4f levels too high, which narrows the gap of a compound of divalent Yb or closes it."], "caution": "Some of these results are doubtful; see the notes after them.", "values": {"magnetic_order": "ferromagnetic", "kind_of_order_is_decided_in_this_method": false, "net_moment_μB_per_formula_unit": 0.19, "magnetisation_T": 0.026, "site_moments_μB": {"Yb": 0.2}, "spin_polarisation_at_fermi_level_percent": -53, "with_spin_orbit": {"sizes_of_spin_moments_μB": {"Yb": 0.18}, "net_spin_moment_μB_per_formula_unit": 0.19}, "without_it_on_the_same_k_points": {"sizes_of_spin_moments_μB": {"Yb": 0.21}, "net_spin_moment_μB_per_formula_unit": 0.23}, "list_of_orders": [{"order": "parallel spins", "energy_meV_per_magnetic_atom": 0}, {"order": "spins opposed in all of the Yb–Yb pairs at 4.18 Å and half at 5.84 Å", "energy_meV_per_magnetic_atom": 1.0}, {"order": "no moments", "energy_meV_per_magnetic_atom": 2.1}, {"order": "spins opposed in half of the Yb–Yb pairs at 4.18 Å and half at 5.84 Å", "energy_meV_per_magnetic_atom": 2.9}]}, "structure": {"cell": {"a": 4.181, "c": 10.062}, "sites": [["Yb", "2a", 0, 0, 0], ["Ru", "2c", 0, 0.5, 0.25], ["Rh", "2d", 0, 0.5, 0.75], ["Ge", "4e", 0, 0, 0.3719]], "relaxed_in": "r²SCAN", "starting_structure": "a calculated one from the Open Quantum Materials Database"}, "ground_state": {"method": "r²SCAN", "program": "dft", "energy_above_hull_meV_per_atom": 0}, "notes_on_the_results": {"notes": ["By their coarse meshes of k-points, the list's energies can be several meV off.", "The polarisation is averaged over about 0.1 eV, and is negative since it favours the minority spin.", "The magnetic order is undecided, since the lowest states are too close to rank with confidence. The values are for one of them. DFT often gives a metal weak moments that the real one lacks, so this one's may not be real.", "This is the lowest state found from five collinear starts. The list's distances and energies, per Yb, are from rougher runs with fewer k-points, on the structure relaxed from parallel spins. With the full k-points, and relaxed only where that promised a gain, the best other state lies 0.3 meV per Yb higher. The list leaves out further states, from +5.0 up.", "Spin–orbit coupling takes the ground state's density of states at the Fermi level from 0.81 to 1.32 per eV per atom. So large a change may come from a sharp peak, and is then unreliable."]}}